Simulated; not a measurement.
{"formula": "Ca3CoAl4O10", "space_group": "Pca2_1", "property": "band gap and magnetic moments under pressure", "method": {"name": "r²SCAN+U (U = 2.3 eV on Co), from cells of slightly less and more volume with the shape and atoms relaxed, at 0 K", "program": "dft", "known_error": "In our tests of r²SCAN on nine mostly stiff crystals without moments, the gap's dE/d ln V was on average 1.0 eV from the measured one and its dE/dP 7 meV per GPa, though a soft crystal's error per GPa can be many times that, and those tests say nothing of a magnet's slopes."}, "notes": ["The remaining notes are on the crystal's structure and ground state.", "In our tests on oxides, the gap in r²SCAN with a U missed measured ones by 0.5 eV on average, and was about as often too wide as too narrow.", "r²SCAN+U can choose the wrong magnetic order, or give one to a crystal that really has none."], "caution": "The crystal's structure or ground state is in some doubt; see the notes after the results.", "structure": {"cell": {"a": 16.785, "b": 5.123, "c": 10.681}, "sites": [["Ca", "4a", 0.1066, 0.213, 0], ["Ca", "4a", 0.1099, 0.2125, 0.3515], ["Ca", "4a", 0.2087, 0.2312, 0.6609], ["Co", "4a", 0.0794, 0.6486, 0.523], ["Al", "4a", 0.0302, 0.1384, 0.6752], ["Al", "4a", 0.0754, 0.638, 0.8215], ["Al", "4a", 0.1642, 0.7668, 0.1716], ["Al", "4a", 0.2479, 0.707, 0.9205], ["O", "4a", 0.0055, 0.5138, 0.9257], ["O", "4a", 0.0555, 0.4711, 0.682], ["O", "4a", 0.0713, 0.9319, 0.172], ["O", "4a", 0.0718, 0.979, 0.8087], ["O", "4a", 0.0869, 0.0204, 0.5486], ["O", "4a", 0.1656, 0.43, 0.1716], ["O", "4a", 0.1698, 0.5123, 0.8608], ["O", "4a", 0.1818, 0.4885, 0.4805], ["O", "4a", 0.2115, 0.9142, 0.0404], ["O", "4a", 0.2139, 0.9106, 0.3009]], "relaxed_in": "r²SCAN+U (U = 2.3 eV on Co)", "starting_structure": "a calculated one from the Materials Project"}, "values": {"gap_slope_with_pressure_meV_per_GPa": 18.8, "gap_slope_with_log_volume_eV": -1.88, "least_direct_gap_slope_with_log_volume_eV": -1.88, "log_moment_slope_with_log_volume": 0.0, "hydrostatic_bulk_modulus_GPa": 100}, "ground_state": {"method": "r²SCAN+U", "program": "dft", "energy_above_hull_meV_per_atom": 10, "band_gap_eV": 3.13, "magnetic_order": "ferromagnetic", "kind_of_order_is_decided_in_this_method": false}, "notes_on_the_results": {"notes": ["With 2% less and more volume (steps of 0.02 in ln V), and the shape and atoms relaxed, in the same magnetic order, the pressure changes by +2.07 and −1.94 GPa, which is a bulk modulus of 100 GPa. Each 1% of volume changes a by 0.27%, b by 0.35% and c by 0.38%.", "The r²SCAN+U gap changes by +40 meV when squeezed and by −35 meV when stretched, so dE/d ln V is −1.88 eV and dE/dP is 18.8 meV per GPa.", "The gap stays direct, so the least direct gap has nearly the same slope.", "The integral of the spin density's size, which is 0.17 μB per atom, changes by −0.01% when squeezed and by +0.01% when stretched, so d ln m/d ln V is 0.00. The net moment doesn't change.", "The remaining notes are on the crystal's structure and ground state.", "The magnetic order is undecided, since the lowest states are too close to rank with confidence.", "The gap depends on the order: in r²SCAN+U and on the same k-points, another state, with opposed spins and no net moment, has a gap that is 0.17 eV wider."]}, "run_times": {"this_property": ["r²SCAN+U relaxation in a fixed cell, 6 runs (72 atoms, 48 k-points, spin-polarised): from 98 s (3 steps) to 10 min (5 steps) on 16 vCPUs, summing to 25 min.", "r²SCAN+U single point with band energies, 3 runs (72 atoms, 48 k-points, bands at 48 k-points, spin-polarised): 2.6 to 3.9 min each on 16 vCPUs, summing to 9.2 min.", "Together these used 9.0 vCPU-hours."]}}